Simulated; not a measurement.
{"formula": "Ti6Nb2Al", "space_group": "C2/m", "property": "orbital make-up of the electronic states", "method": {"name": "r²SCAN, with Löwdin's projections of the states", "program": "our DFT code", "known_error": "In our tests on 61 crystals, our DFT code and VASP agreed within 0.05 eV on a centre and 1 point on a share nine times in ten, but another choice of orbitals often changes a share by 10 to 60% of itself, and typically moves a centre by 0.1 eV, or by 0.3 for an early metal's d and 0.7 for a metal's p."}, "notes": ["Our DFT code projects the states on free atoms' orbitals, made orthogonal by Löwdin's method, and our own script averages over energy, so counts and shares are approximate.", "A shell's centre is the mean energy of the middle 80% of its filled states, over all its element's atoms, and its marks are the means around their 10% and 90% points. Its count includes its share of the bonds, so a formally empty shell has one too.", "Energies are from the Fermi level, and states are counted down to −17 eV. A shell may have gaps between its marks, so its centre is a mean and needn't be a level. Weight in a distant band can pull a mark far out, and the centre too.", "Densities of states are of both spins, and are converged to about 5%, except beside narrow peaks and in dips. Those at the Fermi level are averaged over about 0.1 eV, so beside a steep edge they take in its tail.", "The rest of the states lies in shells that aren't named, such as most elements' outer s, or in no orbital, as between the atoms. Most metals' empty p shells aren't projected on, so their neighbours' counts and shares take in part of that weight."], "values": {"filled_shells": {"Ti 3d": {"electrons_per_atom": 2.9, "centre_eV": -1.28, "lower_mark_eV": -2.8, "upper_mark_eV": -0.3}, "Nb 4d": {"electrons_per_atom": 4.6, "centre_eV": -1.71, "lower_mark_eV": -3.3, "upper_mark_eV": -0.4}, "Al 3p": {"electrons_per_atom": 2.5, "centre_eV": -2.54, "lower_mark_eV": -4.4, "upper_mark_eV": -0.6}}, "states_at_the_fermi_level_per_eV_per_atom": 0.99, "mean_states_per_eV_per_atom_in_ranges_from_the_fermi_level": {"−1.5 to 0 eV": 1.2, "−0.3 to 0 eV": 1.14, "0 to 0.3 eV": 1.36, "0 to 1.5 eV": 1.18}, "shares_at_the_fermi_level_percent": {"Ti 3d": 69, "Nb 4d": 19, "Al 3p": 3, "the rest": 10}, "states_at_the_fermi_level_per_eV_per_atom_of_its_element": {"Ti 3d": 1.02, "Nb 4d": 0.84, "Al 3p": 0.24}}, "structure": {"cell": {"a": 12.451, "b": 3.855, "c": 6.814, "beta": 108.96}, "sites": [["Ti", "4i", 0.1071, 0, 0.6707], ["Ti", "4i", 0.2233, 0, 0.3248], ["Ti", "4i", 0.3352, 0, 0.0007], ["Nb", "4i", 0.4414, 0, 0.672], ["Al", "2a", 0, 0, 0]], "relaxed_in": "r²SCAN", "starting_structure": "a calculated one from the Alexandria database"}, "ground_state": {"method": "r²SCAN", "program": "our DFT code", "energy_above_hull_meV_per_atom": 75, "magnetic_order": "none"}, "notes_on_the_results": {"notes": ["Within 1.5 eV of the Fermi level the density of states, per eV and atom and averaged over about 0.1 eV, is highest (1.49) at +0.20 eV. Within 1.5 eV of the Fermi level it is lowest (0.92) at −1.35 eV."]}, "run_times": {"this_property": ["Our DFT code, r²SCAN single point with density of states (9 atoms, 600 k-points, 3,240-point k-mesh for the density of states): 53 s on 16 vCPUs (AMD EPYC)."]}}